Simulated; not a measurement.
{"formula": "BiMnSe2", "space_group": "R-3m", "property": "band gap", "method": {"name": "HSE06, without phonons or spin–orbit coupling", "program": "dft", "known_error": "In our tests HSE06 left no gap in two magnets that are measured to have one of about 1 eV or more."}, "notes": ["The calculation keeps the crystal's symmetry, so it could miss a gap that needs orbitals or charges to order, or atoms to pair.", "The remaining notes are on the crystal's structure and ground state.", "Without a U, r²SCAN+rVV10 can turn an insulating sulfide or selenide with moments into a metal, as r²SCAN did GaV₄S₈ in our tests, though most such metals had no gap in HSE06 either.", "r²SCAN+rVV10 can give a metal moments that are too large, or that the real one lacks, and can choose the wrong order."], "caution": "The crystal's structure or ground state is in some doubt; see the notes after the results.", "structure": {"cell": {"a": 3.64, "c": 25.953}, "sites": [["Bi", "3a", 0, 0, 0], ["Mn", "3b", 0, 0, 0.5], ["Se", "6c", 0, 0, 0.1116]], "relaxed_in": "r²SCAN+rVV10", "starting_structure": "a calculated one from the Alexandria database"}, "values": {"band_gap_eV": 0.0}, "ground_state": {"method": "r²SCAN+rVV10", "program": "dft", "energy_above_hull_meV_per_atom": 123, "band_gap_eV": 0.0, "band_gap_with_spin_orbit_eV": 0.0, "magnetic_order": "ferromagnetic"}, "notes_on_the_results": {"notes": ["Neither spin has a gap at the Fermi level in HSE06.", "The remaining notes are on the crystal's structure and ground state.", "The Mn ions lie on a symmetry axis and, by a rough count from the net moment, may have their d level partly filled, and no run started from a Jahn–Teller distortion that alternates from ion to ion. So r²SCAN+rVV10 could have missed a gap that needs such a distortion, or an order of the orbitals or charges."]}, "run_times": {"this_property": ["HSE06 single point with band energies, 2 runs (4 atoms, 200 k-points, bands at 5 k-points, spin-polarised): 41 s each on 16 vCPUs (AMD EPYC).", "PBEsol+U single point, 2 runs (4 atoms, 32 k-points, spin-polarised): 5 s each on 4 vCPUs (AMD EPYC).", "PBEsol+U search for the lowest filling of the orbitals (4 atoms, 32 k-points, spin-polarised, light settings): 3 s on 4 vCPUs (AMD EPYC).", "Together these used 23 vCPU-minutes."]}}